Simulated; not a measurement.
{"property": "core-level binding energies and their shifts (XPS)", "surface": "bare Mo(110)", "species": "SOCl2 (thionyl chloride), after a reaction on the surface. It is split into S (bonded to the surface's Mo), O (bonded to the surface's Mo) and 2 × Cl (bonded to the surface's Mo). Within the adsorbate 1 S–O and 2 S–Cl bonds opened.", "structure_from": "r²SCAN+rVV10 in our DFT code relaxed it, after a search with a learned potential. That search was for the whole adsorbate and met this product on the way, so other products may lie lower, and the barrier to it wasn't calculated. In that functional it lies at -12.18 eV from the clean slab and the free adsorbate.", "series": ["Core levels of the products of the adsorption of chlorinating gases on bare Mo(110), changing the gas", "Core levels of the products of the adsorption of compounds of S on bare Mo(110), changing the ligands", "Core levels of the products of the adsorption of SOCl2 on the close-packed faces of bare metals, changing the metal", "Core levels of the products of the adsorption of SOCl2 on the metals, nitrides and oxides that meet in selective deposition, changing the surface"], "slab": "The slab was cut from the bulk crystal, with 4 atomic layers. The lowest 2 are held at the bulk's places. Here its cell has 64 Mo, S, O and 2 Cl in all, on 1.12 nm², which makes 0.89 of the added species per nm².", "definition": "A binding energy is the energy that takes one electron out of that atom's core shell, with the other electrons relaxed and the nuclei held, as in the main line of an X-ray photoelectron spectrum (XPS). It counts from the Fermi level. For a shift from a gas, the clean face's work function is added. A shift is this line less the other, so that a positive one is a higher binding energy. Its initial-state part is the change in the depth of the shell's Kohn–Sham level without a hole, and its final-state part is the rest, which is negative where the hole is better screened. Satellites, multiplets and vibrations are left out.", "method": "Plane-wave PAW DFT in VASP 6.6.1, in r²SCAN, RPBE and PBEsol, all on that one structure, with a cutoff of 450 eV, real-space projectors, Gaussian smearing of 0.15 eV, a Γ-centred 3×3 mesh, and the Coulomb kernel cut off across the vacuum. The PAW files are Mo_sv, S_GW, O and Cl_GW. Each energy is the difference of two self-consistent total energies, with and without the hole (ΔSCF). The hole is spherical and has no spin, and the rest of the core is frozen. The runs have no spin. The electron goes to the Fermi level. Our own classical correction, for a charge and its mirror image with the calculated dipole, takes out the repulsion of the hole's periodic images. Charges are Bader's, from critic2, and count the hole's own. They're only a rough guide to a shift, since a hole makes its atom's basin swell, and the border between two atoms of one element moves easily. So a species' gain of Bader electrons overstates what the hole draws from the slab, most of all where its atom is bonded to the surface. A bond here is a distance within about 0.4 Å of the sum of two covalent radii.", "scale": "The calculation gives only differences, so each functional is made to match one measured line of each element, which no shift depends on: Cl 2p3/2 at 207.39 eV in HCl gas (as given by Beach, 1985); S 2p3/2 at 170.2 eV in H2S gas (as given by Jolly, 1980); O 1s at 539.9 eV in H2O gas (as given by Ozaki et al., 2016); Mo 3d5/2 at 227.9 eV from the Fermi level in molybdenum (as given by the X-Ray Data Booklet).", "known_errors": "Our lab check was on faces of metals, clean and with atoms or small molecules. r²SCAN missed 19 measured shifts of the substrate's own top atoms by 0.07 eV on average, or 20% of their mean size (RPBE by 0.06 eV and PBEsol by 0.06 eV), and by 0.1 at most, and had the right sign in 15 of the 15 of 0.2 eV or more. It missed 34 binding energies by 0.20 eV on average, or 0.05% (RPBE by 0.26 eV and PBEsol by 0.27 eV), and by 0.7 at most. In a change of those from one species or surface to another it missed by 0.29 eV, or 23% of the changes' mean size. That met our own marks. On the molecules by which we chose the PAW files, r²SCAN's shifts differed on average from those of all-electron PySCF, whose whole core relaxes, by 0.09 eV for Cl (3%; 7 molecules; 0.03 eV in the final-state part alone), 0.29 eV for S (6%; 6 molecules; 0.05 eV in the final-state part alone), 0.03 eV for O (2%; 8 molecules; 0.05 eV in the final-state part alone) and 0.17 eV for Mo (3%; 4 molecules; 0.04 eV in the final-state part alone). In tests on Al, Cu or Ru, a line moved by 0.02 eV on average and 0.07 at most with the holes twice as far apart, at the same coverage (6 holes, in PBEsol); by 0.01 eV on average and 0.02 at most with a finer k-mesh (6 holes, in PBEsol); by 0.04 eV on average and 0.14 at most with a cutoff of 600 eV and exact projectors (6 holes, in r²SCAN). At the top of a tall species the holes' distance moved one by 0.11 eV. No thicker slab of a metal was tested. No shift of a surface species from a free molecule was checked against measurements, and such a one also has the error of the face's vacuum level. The lines are for this coverage, and include the field of the species in the other cells. In three PBEsol tests outside metals, a quarter of the coverage moved a line by 0.14 to 0.37 eV, or 14 to 27% of the species' change to the vacuum level. A line also depends on its structure: bonds 0.02 Å shorter moved one molecule's Hf 4f by 0.22 eV.", "substrate": {"about": "Its own lines are of a hole in a supercell of 64 atoms of the bulk crystal, at the slab's calculated lattice. The scales' crystals have lattices of their own, so even a pure metal's line can differ a little from the one that sets its scale.", "binding_energy_eV": {"Mo 3d5/2": {"r²SCAN": 227.9, "RPBE": 227.9, "PBEsol": 227.9}}, "clean_face's_work_function_eV": {"r²SCAN": 4.63, "RPBE": 4.45, "PBEsol": 4.74}, "work_function_with_the_species_in_r²SCAN_eV": 4.63}, "lines": [{"line": "Cl 2p3/2", "atom": "Cl1", "which_is": "Cl, bonded to 3 Mo of the surface", "atoms_like_it_with_itself": 2, "bond_lengths_ang": {"surface Mo": [2.51, 2.56, 2.58]}, "height_over_the_clean_face's_outermost_heavy_atom_ang": 1.9, "binding_energy_eV": {"r²SCAN": 199.34, "RPBE": 199.38, "PBEsol": 199.41}, "shifts": [{"from": "free SOCl2's Cl bonded to S", "eV": {"r²SCAN": -2.46, "RPBE": -2.5, "PBEsol": -2.27}, "initial-state_part_in_r²SCAN_eV": 0.3, "final-state_part_in_r²SCAN_eV": -2.76}], "in_r²SCAN": {"bader_charge_without_and_with_the_hole_e": [-0.64, -0.12], "species'_gain_of_bader_electrons_with_the_hole": 0.5, "range_of_the_like_atoms'_initial-state_shifts_from_this_one_eV": [0.0, 0.07], "correction_for_the_hole's_images_already_included_eV": -0.01}}, {"line": "S 2p3/2", "atom": "S2", "which_is": "S, bonded to 4 Mo of the surface", "atoms_like_it_with_itself": 1, "bond_lengths_ang": {"surface Mo": [2.39, 2.4, 2.65, 2.76]}, "height_over_the_clean_face's_outermost_heavy_atom_ang": 1.7, "binding_energy_eV": {"r²SCAN": 161.61, "RPBE": 161.7, "PBEsol": 161.8}, "shifts": [{"from": "free SOCl2's S bonded to O and 2 Cl", "eV": {"r²SCAN": -8.16, "RPBE": -7.94, "PBEsol": -7.62}, "initial-state_part_in_r²SCAN_eV": -4.41, "final-state_part_in_r²SCAN_eV": -3.75}], "in_r²SCAN": {"bader_charge_without_and_with_the_hole_e": [-0.87, -0.66], "species'_gain_of_bader_electrons_with_the_hole": 0.81, "correction_for_the_hole's_images_already_included_eV": 0.0}}, {"line": "O 1s", "atom": "O3", "which_is": "O, bonded to 3 Mo of the surface", "atoms_like_it_with_itself": 1, "bond_lengths_ang": {"surface Mo": [2.01, 2.04, 2.05]}, "height_over_the_clean_face's_outermost_heavy_atom_ang": 1.2, "binding_energy_eV": {"r²SCAN": 530.2, "RPBE": 530.28, "PBEsol": 530.48}, "shifts": [{"from": "free SOCl2's O bonded to S", "eV": {"r²SCAN": -4.3, "RPBE": -4.29, "PBEsol": -3.98}, "initial-state_part_in_r²SCAN_eV": -0.59, "final-state_part_in_r²SCAN_eV": -3.71}], "in_r²SCAN": {"bader_charge_without_and_with_the_hole_e": [-1.1, -0.76], "species'_gain_of_bader_electrons_with_the_hole": 0.68, "correction_for_the_hole's_images_already_included_eV": 0.0}}, {"line": "Mo 3d5/2", "atom": "Mo4", "which_is": "surface Mo bonded to 10 Mo, and to O and S of the species", "atoms_like_it_with_itself": 1, "bond_lengths_ang": {"Mo": "2.67 to 3.18", "species O": [2.05], "species S": [2.76]}, "height_over_the_clean_face's_outermost_heavy_atom_ang": 0.2, "binding_energy_eV": {"r²SCAN": 228.11, "RPBE": 228.07, "PBEsol": 228.07}, "shifts": [{"from": "the substrate's own line", "eV": {"r²SCAN": 0.21, "RPBE": 0.17, "PBEsol": 0.18}, "initial-state_part_in_r²SCAN_eV": 0.4, "final-state_part_in_r²SCAN_eV": -0.19}], "in_r²SCAN": {"bader_charge_without_and_with_the_hole_e": [0.48, 0.05], "correction_for_the_hole's_images_already_included_eV": 0.0}}, {"line": "Mo 3d5/2", "atom": "Mo5", "which_is": "surface Mo bonded to 10 Mo, and to Cl of the species", "atoms_like_it_with_itself": 6, "bond_lengths_ang": {"Mo": "2.61 to 3.17", "species Cl": [2.56]}, "height_over_the_clean_face's_outermost_heavy_atom_ang": 0.0, "binding_energy_eV": {"r²SCAN": 227.74, "RPBE": 227.72, "PBEsol": 227.73}, "shifts": [{"from": "the substrate's own line", "eV": {"r²SCAN": -0.16, "RPBE": -0.17, "PBEsol": -0.17}, "initial-state_part_in_r²SCAN_eV": -0.03, "final-state_part_in_r²SCAN_eV": -0.13}], "in_r²SCAN": {"bader_charge_without_and_with_the_hole_e": [0.13, -0.29], "range_of_the_like_atoms'_initial-state_shifts_from_this_one_eV": [-0.05, 0.01], "correction_for_the_hole's_images_already_included_eV": 0.0}}, {"line": "Mo 3d5/2", "atom": "Mo6", "which_is": "surface Mo bonded to 10 Mo, and to S of the species", "atoms_like_it_with_itself": 3, "bond_lengths_ang": {"Mo": "2.65 to 3.30", "species S": [2.4]}, "height_over_the_clean_face's_outermost_heavy_atom_ang": 0.0, "binding_energy_eV": {"r²SCAN": 227.8, "RPBE": 227.77, "PBEsol": 227.77}, "shifts": [{"from": "the substrate's own line", "eV": {"r²SCAN": -0.09, "RPBE": -0.12, "PBEsol": -0.13}, "initial-state_part_in_r²SCAN_eV": 0.0, "final-state_part_in_r²SCAN_eV": -0.09}], "in_r²SCAN": {"bader_charge_without_and_with_the_hole_e": [0.15, -0.3], "range_of_the_like_atoms'_initial-state_shifts_from_this_one_eV": [-0.05, 0.08], "correction_for_the_hole's_images_already_included_eV": 0.0}}, {"line": "Mo 3d5/2", "atom": "Mo7", "which_is": "surface Mo bonded to 10 Mo, and to O of the species", "atoms_like_it_with_itself": 2, "bond_lengths_ang": {"Mo": "2.63 to 3.16", "species O": [2.01]}, "height_over_the_clean_face's_outermost_heavy_atom_ang": 0.0, "binding_energy_eV": {"r²SCAN": 227.87, "RPBE": 227.84, "PBEsol": 227.84}, "shifts": [{"from": "the substrate's own line", "eV": {"r²SCAN": -0.03, "RPBE": -0.06, "PBEsol": -0.06}, "initial-state_part_in_r²SCAN_eV": 0.05, "final-state_part_in_r²SCAN_eV": -0.08}], "in_r²SCAN": {"bader_charge_without_and_with_the_hole_e": [0.33, -0.12], "range_of_the_like_atoms'_initial-state_shifts_from_this_one_eV": [0.0, 0.18], "correction_for_the_hole's_images_already_included_eV": 0.0}}], "agreement_of_the_functionals": {"shifts_whose_sign_they_agree_on": 5, "shifts_whose_sign_they_disagree_on": 0, "other_shifts_within_0.1_eV_of_zero_in_one_or_more": 2, "their_mean_span": "0.17 eV, or 8% of the shifts' mean size"}, "clean_face's_top_atoms'_binding_energies_in_r²SCAN_eV": ["Mo bonded to 10 Mo, 0.0 Å deep: 227.71", "Mo bonded to 14 Mo, 2.1 Å deep: 228.03"], "structure": {"about": "In Å, with z along the outward normal. The atoms with lines are numbered, and the rest of the species and the slab's nearest atoms follow.", "cell_ang": [[10.891, 0.0, 0.0], [-3.63, 10.268, 0.0], [0.0, 0.0, 19.0]], "atoms": ["Cl1 0.00 0.00 0.00", "S2 -1.51 -4.65 -0.21", "O3 1.85 -5.10 -0.71", "Mo4 0.33 -5.99 -1.78", "Mo5 -1.50 -0.82 -1.90", "Mo6 -2.40 -6.08 -1.91", "Mo7 3.14 -6.06 -1.92", "Cl -5.62 -1.79 -0.02", "Mo 2.11 -3.45 -1.87", "Mo -0.59 -3.32 -1.97", "Mo -6.99 -0.84 -1.89", "Mo 1.34 -0.93 -1.90", "Mo -5.93 -3.47 -1.93", "Mo -4.11 -0.89 -1.90", "Mo 0.32 1.71 -1.90", "Mo 2.16 -7.28 -4.04", "Mo 5.78 -6.00 -1.94", "Mo -3.23 -3.49 -1.86", "Mo -1.47 -8.56 -1.95", "Mo 3.98 -4.73 -4.07", "Mo -3.29 -7.32 -4.11", "Mo -0.55 0.42 -4.06", "Mo 1.17 -8.52 -1.96", "Mo -1.46 -4.73 -4.06", "Mo -2.39 -2.16 -4.08", "Mo 1.25 -4.71 -4.04", "Mo -0.57 -7.29 -4.07", "Mo -4.16 -8.57 -1.96", "Mo 4.90 -7.28 -4.10", "Mo -3.26 0.42 -4.08", "Mo -4.18 -4.74 -4.05", "Mo 0.38 -2.11 -4.10"]}, "run_times": ["the ground state of a slab in VASP, in PBEsol and then RPBE and then r²SCAN (68 atoms): 2,325 s on 16 vCPUs (AMD EPYC).", "a core hole of a slab in VASP, in PBEsol and then RPBE and then r²SCAN, 7 runs (68 atoms): 1,840 to 3,084 s each on 16 vCPUs (AMD EPYC, Intel Xeon)."]}